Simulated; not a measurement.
{"material": "Ag(001) on B-ended NbB₂(0001) (aluminium diboride structure)", "family": "metal films on borides", "design": {"metal": "Ag(001)", "substrate": "NbB2(0001):B"}, "interface": "Ag(001) on B-ended NbB₂(0001) (aluminium diboride structure)", "metal_structure": "fcc", "model": "A clean film on a clean face, at 0 K. It is strained to a common cell with at least six of its atoms to a layer, and never to a smaller one or a multiple of that, even where the two lattices match, so it usually meets the face at many different sites. The work of adhesion is the work to part them, or twice the metal's surface energy if that is less. The contact angle follows from it by the Young–Dupré equation.", "method": "r²SCAN+rVV10 with PAW at 450 eV, in the DFT code. The learned potential PET-MAD searched for the face's reconstruction and the film's placing, and DFT relaxed the lowest that it found, with the ceramic's lower half held and the film's outer layers rigid. There is no dipole correction. Each material's crystal and surface energy, and an insulator's band edges, were calculated once beforehand, and aren't among this design's timed runs.", "check_against_measurements": {"summary": "The work of adhesion was compared with published wetting, mostly read at second hand (Samsonov 1973, Passerone 2006 and 2007, and others). Nearly all is of liquid drops, whose works were divided by 0.78, the median ratio of the liquids' measured tensions to the calculated surface energies. On 18 pairs, changes were 1.21 J/m² off, against 1.36 for predicting none. All 18 were calculated to wet fully, though 13 were measured at over 90°, perhaps on oxidised faces. Each value is then twice the metal's surface energy, whatever the substrate. With one disputed pair, Cu on TiB₂, the method is no better than predicting no change. The height is unchecked. Those pairs are all on TiB₂, ZrB₂ and HfB₂, so the other borides are unchecked, as are films of Sb, Bi and compounds.", "properties": {"work of adhesion": {"bar": "missed, with an error in a change of 1.21 J/m² where at most 0.45 was allowed, and 55% of signs right where 80% were needed", "least_change_taken_as_resolved": "1.3 J/m²"}}}, "known_limit": "The work to part is the strained film's, while the metal's surface energy is the unstrained one. The contact angle, the cap on the work of adhesion and any interface energy therefore mix the two, and may be biased where the strain changes the film's area by over 5%, as it does in this cell. The size of that bias wasn't calculated.", "work_of_adhesion_J_per_m2": 2.45, "work_to_part_J_per_m2": 2.45, "work_to_part_before_sides_relax_J_per_m2": 2.46, "work_to_part_by_PET_MAD_J_per_m2": 1.73, "given_back_as_sides_relax_J_per_m2": {"film": 0.0, "ceramic": 0.01}, "contact_angle_degrees": 27, "metal_surface_energy_J_per_m2": 1.29, "ceramic_surface_energy_mean_of_both_faces_J_per_m2": 3.32, "first_layer_above_highest_ceramic_atom_angstrom": 2.23, "first_layer_to_nearest_ceramic_atom": {"Ag–B": {"least_angstrom": 2.33, "mean_angstrom": 2.36, "film_atoms": 10, "film_atoms_near_the_least": 10, "near_means_within_angstrom": 0.35}, "Ag–Nb": {"least_angstrom": 4.15, "mean_angstrom": 4.17, "film_atoms": 10, "film_atoms_near_the_least": 10, "near_means_within_angstrom": 0.35}}, "in_the_top_angstrom_of_a_cell_of_the_bare_face": "2 B", "area_angstrom2": 74.9, "film_principal_strains": [-0.0319, -0.0685], "angle_as_laid_between_film_shortest_in_plane_bond_and_face_shortest_repeat_degrees": 0.0, "k_mesh": [5, 2, 1], "structure_relaxed_by_PET_MAD": {"cell_angstrom": [[4.65, 2.684, 0.0], [-9.299, 10.738, 0.0], [0.0, 0.0, 27.852]], "elements": ["B", "B", "B", "B", "B", "B", "B", "B", "B", "B", "B", "B", "B", "B", "B", "B", "B", "B", "Nb", "Nb", "Nb", "Nb", "Nb", "Nb", "Nb", "Nb", "Nb", "B", "B", "B", "B", "B", "B", "B", "B", "B", "B", "B", "B", "B", "B", "B", "B", "B", "B", "Nb", "Nb", "Nb", "Nb", "Nb", "Nb", "Nb", "Nb", "Nb", "B", "B", "B", "B", "B", "B", "B", "B", "B", "B", "B", "B", "B", "B", "B", "B", "B", "B", "Nb", "Nb", "Nb", "Nb", "Nb", "Nb", "Nb", "Nb", "Nb", "Ag", "Ag", "Ag", "Ag", "Ag", "Ag", "Ag", "Ag", "Ag", "Ag", "Ag", "Ag", "Ag", "Ag", "Ag", "Ag", "Ag", "Ag", "Ag", "Ag", "Ag", "Ag", "Ag", "Ag", "Ag", "Ag", "Ag", "Ag", "Ag", "Ag", "Ag", "Ag", "Ag", "Ag", "Ag", "Ag", "Ag", "Ag", "Ag", "Ag"], "positions_angstrom": [[-6.198, 8.946, 13.659], [-4.646, 6.264, 13.646], [-3.104, 8.948, 13.679], [-3.096, 3.581, 13.646], [-1.557, 6.262, 13.699], [3.102, 3.582, 13.647], [-0.005, 3.573, 13.699], [-4.651, 11.634, 13.658], [1.548, 0.89, 13.679], [-4.648, 9.839, 13.659], [-3.102, 7.156, 13.645], [-6.199, 7.164, 13.681], [-1.553, 4.473, 13.641], [0.004, 7.164, 13.699], [-0.004, 1.79, 13.643], [1.556, 4.475, 13.699], [-7.753, 9.847, 13.658], [3.104, 1.788, 13.681], [-6.196, 10.734, 12.013], [-4.647, 8.051, 12.017], [-3.102, 10.744, 12.013], [-3.099, 5.368, 12.024], [-1.552, 8.058, 12.015], [-1.551, 2.687, 12.024], [-0.0, 5.369, 12.018], [-0.002, 0.005, 12.017], [1.552, 2.682, 12.014], [-6.2, 8.949, 10.338], [-4.65, 6.264, 10.338], [-3.1, 8.948, 10.34], [-3.101, 3.58, 10.339], [-1.55, 6.264, 10.344], [3.098, 3.58, 10.338], [-0.001, 3.581, 10.344], [-4.65, 11.633, 10.338], [1.549, 0.896, 10.34], [-4.65, 9.843, 10.338], [-3.1, 7.158, 10.338], [-6.2, 7.157, 10.34], [-1.55, 4.474, 10.339], [-0.001, 7.157, 10.343], [-0.001, 1.79, 10.338], [1.548, 4.474, 10.343], [-7.75, 9.843, 10.338], [3.098, 1.79, 10.34], [-6.199, 10.738, 8.665], [-4.65, 8.053, 8.665], [-3.1, 10.738, 8.665], [-3.1, 5.369, 8.665], [-1.55, 8.053, 8.665], [-1.55, 2.684, 8.665], [0.0, 5.369, 8.665], [0.0, 0.0, 8.665], [1.55, 2.684, 8.665], [-6.2, 8.948, 6.991], [-4.65, 6.264, 6.991], [-3.1, 8.948, 6.991], [1.549, 6.264, 6.991], [-1.55, 6.264, 6.991], [3.099, 3.579, 6.991], [-0.0, 3.579, 6.991], [-4.65, 11.632, 6.991], [1.549, 0.895, 6.991], [-4.649, 9.843, 6.991], [-3.099, 7.159, 6.991], [-6.199, 7.159, 6.991], [-1.549, 4.474, 6.991], [0.001, 7.159, 6.991], [0.001, 1.79, 6.991], [1.55, 4.474, 6.991], [-7.749, 9.843, 6.991], [3.1, 1.79, 6.991], [-6.199, 10.738, 5.5], [-4.65, 8.054, 5.5], [-3.1, 10.738, 5.5], [-3.1, 5.369, 5.5], [-1.55, 8.054, 5.5], [-1.55, 2.685, 5.5], [0.0, 5.369, 5.5], [0.0, 0.0, 5.5], [1.55, 2.685, 5.5], [4.874, 4.965, 15.892], [3.469, 7.364, 15.902], [2.1, 9.785, 15.891], [0.727, 12.224, 15.884], [-0.676, 14.659, 15.885], [7.193, 6.325, 15.89], [5.793, 8.722, 15.899], [-0.224, 8.45, 15.892], [-1.594, 10.878, 15.886], [-2.995, 13.304, 15.883], [4.429, 3.099, 18.1], [3.014, 5.499, 18.115], [1.624, 7.915, 18.116], [0.253, 10.34, 18.101], [-1.129, 12.761, 18.088], [6.76, 4.432, 18.083], [5.341, 6.838, 18.086], [3.947, 9.26, 18.087], [2.572, 11.691, 18.084], [1.188, 14.116, 18.087], [4.892, 4.97, 20.314], [3.497, 7.386, 20.314], [2.102, 9.802, 20.314], [0.708, 12.218, 20.314], [-0.687, 14.634, 20.314], [7.217, 6.312, 20.314], [5.822, 8.728, 20.314], [-0.222, 8.46, 20.314], [-1.617, 10.876, 20.314], [-3.012, 13.292, 20.314], [4.427, 3.091, 22.352], [3.032, 5.507, 22.352], [1.637, 7.923, 22.352], [0.243, 10.339, 22.352], [-1.152, 12.755, 22.352], [6.752, 4.433, 22.352], [5.357, 6.849, 22.352], [3.962, 9.265, 22.352], [2.567, 11.681, 22.352], [1.172, 14.097, 22.352]]}, "structure_relaxed_by_DFT": {"cell_angstrom": [[4.65, 2.684, 0.0], [-9.299, 10.738, 0.0], [0.0, 0.0, 27.852]], "elements": ["B", "B", "B", "B", "B", "B", "B", "B", "B", "B", "B", "B", "B", "B", "B", "B", "B", "B", "Nb", "Nb", "Nb", "Nb", "Nb", "Nb", "Nb", "Nb", "Nb", "B", "B", "B", "B", "B", "B", "B", "B", "B", "B", "B", "B", "B", "B", "B", "B", "B", "B", "Nb", "Nb", "Nb", "Nb", "Nb", "Nb", "Nb", "Nb", "Nb", "B", "B", "B", "B", "B", "B", "B", "B", "B", "B", "B", "B", "B", "B", "B", "B", "B", "B", "Nb", "Nb", "Nb", "Nb", "Nb", "Nb", "Nb", "Nb", "Nb", "Ag", "Ag", "Ag", "Ag", "Ag", "Ag", "Ag", "Ag", "Ag", "Ag", "Ag", "Ag", "Ag", "Ag", "Ag", "Ag", "Ag", "Ag", "Ag", "Ag", "Ag", "Ag", "Ag", "Ag", "Ag", "Ag", "Ag", "Ag", "Ag", "Ag", "Ag", "Ag", "Ag", "Ag", "Ag", "Ag", "Ag", "Ag", "Ag", "Ag"], "positions_angstrom": [[-6.198, 8.947, 13.634], [-4.648, 6.265, 13.626], [-3.105, 8.951, 13.651], [-3.098, 3.581, 13.624], [-1.556, 6.264, 13.668], [3.101, 3.581, 13.626], [-0.004, 3.575, 13.669], [-4.651, 11.635, 13.635], [1.549, 0.89, 13.652], [-4.647, 9.841, 13.635], [-3.1, 7.157, 13.627], [-6.198, 7.164, 13.652], [-1.552, 4.472, 13.625], [0.005, 7.164, 13.669], [-0.001, 1.789, 13.626], [1.557, 4.475, 13.668], [-7.75, 9.845, 13.634], [3.106, 1.787, 13.651], [-6.196, 10.733, 11.976], [-4.646, 8.049, 11.976], [-3.103, 10.744, 11.976], [-3.098, 5.368, 11.978], [-1.552, 8.058, 11.98], [-1.551, 2.686, 11.979], [0.0, 5.369, 11.984], [-0.002, 0.005, 11.976], [1.552, 2.681, 11.981], [-6.2, 8.949, 10.332], [-4.65, 6.264, 10.332], [-3.099, 8.948, 10.334], [-3.101, 3.58, 10.332], [-1.549, 6.265, 10.336], [3.098, 3.58, 10.332], [0.0, 3.581, 10.337], [-4.65, 11.633, 10.332], [1.55, 0.897, 10.334], [-4.649, 9.842, 10.332], [-3.098, 7.158, 10.332], [-6.199, 7.157, 10.334], [-1.548, 4.474, 10.332], [0.0, 7.157, 10.337], [0.001, 1.79, 10.332], [1.549, 4.474, 10.336], [-7.748, 9.842, 10.332], [3.1, 1.79, 10.334], [-6.199, 10.738, 8.665], [-4.65, 8.053, 8.665], [-3.1, 10.738, 8.665], [-3.1, 5.369, 8.665], [-1.55, 8.053, 8.665], [-1.55, 2.684, 8.665], [0.0, 5.369, 8.665], [0.0, 0.0, 8.665], [1.55, 2.684, 8.665], [-6.2, 8.948, 6.991], [-4.65, 6.264, 6.991], [-3.1, 8.948, 6.991], [1.549, 6.264, 6.991], [-1.55, 6.264, 6.991], [3.099, 3.579, 6.991], [-0.0, 3.579, 6.991], [-4.65, 11.632, 6.991], [1.549, 0.895, 6.991], [-4.649, 9.843, 6.991], [-3.099, 7.159, 6.991], [-6.199, 7.159, 6.991], [-1.549, 4.474, 6.991], [0.001, 7.159, 6.991], [0.001, 1.79, 6.991], [1.55, 4.474, 6.991], [-7.749, 9.843, 6.991], [3.1, 1.79, 6.991], [-6.199, 10.738, 5.5], [-4.65, 8.054, 5.5], [-3.1, 10.738, 5.5], [-3.1, 5.369, 5.5], [-1.55, 8.054, 5.5], [-1.55, 2.685, 5.5], [0.0, 5.369, 5.5], [0.0, 0.0, 5.5], [1.55, 2.685, 5.5], [4.884, 4.965, 15.902], [3.497, 7.369, 15.91], [2.11, 9.779, 15.902], [0.71, 12.205, 15.892], [-0.696, 14.642, 15.892], [7.203, 6.332, 15.903], [5.814, 8.742, 15.911], [-0.222, 8.463, 15.903], [-1.619, 10.874, 15.891], [-3.019, 13.292, 15.891], [4.418, 3.097, 18.084], [3.027, 5.508, 18.095], [1.636, 7.919, 18.095], [0.245, 10.33, 18.084], [-1.148, 12.744, 18.074], [6.754, 4.424, 18.076], [5.355, 6.844, 18.081], [3.957, 9.267, 18.08], [2.559, 11.688, 18.075], [1.164, 14.106, 18.074], [4.889, 4.969, 20.291], [3.494, 7.385, 20.291], [2.099, 9.801, 20.291], [0.704, 12.217, 20.291], [-0.69, 14.633, 20.291], [7.214, 6.311, 20.291], [5.819, 8.727, 20.291], [-0.225, 8.459, 20.291], [-1.62, 10.875, 20.291], [-3.015, 13.291, 20.291], [4.424, 3.09, 22.328], [3.029, 5.506, 22.328], [1.634, 7.922, 22.328], [0.24, 10.338, 22.328], [-1.155, 12.754, 22.328], [6.749, 4.432, 22.328], [5.354, 6.848, 22.328], [3.959, 9.264, 22.328], [2.564, 11.68, 22.328], [1.17, 14.096, 22.328]]}, "run_times": ["search of a film's placings with PET-MAD (121 atoms): 56 s on 16 vCPUs (AMD EPYC).", "r²SCAN+rVV10 relaxation of a slab, 5 runs (40 to 121 atoms): 34 to 382 s each on 16 vCPUs (AMD EPYC, Intel Xeon)."]}